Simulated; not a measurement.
{"formula": "Ag2Nb3TeS6", "space_group": "Amm2", "property": "orbital make-up of the electronic states", "method": {"name": "r²SCAN, with Löwdin's projections of the states", "program": "our DFT code", "known_error": "In our tests on 61 crystals, our DFT code and VASP agreed within 0.05 eV on a centre and 1 point on a share nine times in ten, but another choice of orbitals often changes a share by 10 to 60% of itself, and typically moves a centre by 0.1 eV, or by 0.3 for an early metal's d and 0.7 for a metal's p."}, "notes": ["Our DFT code projects the states on free atoms' orbitals, made orthogonal by Löwdin's method, and our own script averages over energy, so counts and shares are approximate.", "A shell's centre is the mean energy of the middle 80% of its filled states, over all its element's atoms, and its marks are the means around their 10% and 90% points. Its count includes its share of the bonds, so a formally empty shell has one too.", "Energies are from the Fermi level, and states are counted down to −12 eV, or −17 for Nb 4d, Te 5s, Te 5p and S 3p. A shell may have gaps between its marks, so its centre is a mean and needn't be a level. Weight in a distant band can pull a mark far out, and the centre too.", "Densities of states are of both spins, and are converged to about 5%, except beside narrow peaks and in dips. Those at the Fermi level are averaged over about 0.1 eV, so beside a steep edge they take in its tail.", "The rest of the states lies in shells that aren't named, such as most elements' outer s, or in no orbital, as between the atoms. Most metals' empty p shells aren't projected on, so their neighbours' counts and shares take in part of that weight.", "These states are calculated without spin–orbit coupling, which would split Te 5p."], "values": {"filled_shells": {"Ag 4d": {"electrons_per_atom": 9.9, "centre_eV": -3.77, "lower_mark_eV": -4.8, "upper_mark_eV": -2.6}, "Nb 4d": {"electrons_per_atom": 4.2, "centre_eV": null, "lower_mark_eV": null, "upper_mark_eV": -0.3}, "Te 5s": {"electrons_per_atom": 1.9, "centre_eV": -10.86, "lower_mark_eV": -13.5, "upper_mark_eV": -5.7}, "Te 5p": {"electrons_per_atom": 4.2, "centre_eV": -2.67, "lower_mark_eV": -6.1, "upper_mark_eV": -0.7}, "S 3p": {"electrons_per_atom": 4.4, "centre_eV": -3.79, "lower_mark_eV": -5.9, "upper_mark_eV": -1.8}}, "states_at_the_fermi_level_per_eV_per_atom": 0.33, "mean_states_per_eV_per_atom_in_ranges_from_the_fermi_level": {"−1.5 to 0 eV": 0.46, "−0.3 to 0 eV": 0.47, "0 to 0.3 eV": 0.24, "0 to 1.5 eV": 0.081}, "shares_at_the_fermi_level_percent": {"Nb 4d": 67, "S 3p": 17, "Te 5p": 6, "Ag 4d": 2, "Te 5s": 1, "the rest": 8}, "states_at_the_fermi_level_per_eV_per_atom_of_its_element": {"Ag 4d": 0.043, "Nb 4d": 0.88, "Te 5s": 0.045, "Te 5p": 0.23, "S 3p": 0.11}}, "structure": {"cell": {"a": 8.236, "b": 9.975, "c": 5.774}, "sites": [["Ag", "4d", 0, 0.1742, 0], ["Nb", "2b", 0.5, 0, 0.097], ["Nb", "4e", 0.5, 0.1693, 0.6057], ["Te", "2a", 0, 0, 0.4296], ["S", "4c", 0.3177, 0, 0.4343], ["S", "8f", 0.3079, 0.1669, 0.937]], "relaxed_in": "r²SCAN", "starting_structure": "a calculated one from the Materials Project"}, "ground_state": {"method": "r²SCAN", "program": "our DFT code", "energy_above_hull_meV_per_atom": 0, "magnetic_order": "none"}, "notes_on_the_results": {"notes": ["Part of Nb 4d lies far down, among the s bands, which pull its lower mark down to −9.1 eV, and can pull its centre too, which comes out at −2.97 eV, so neither is given as a value.", "Within 1.5 eV of the Fermi level the density of states, per eV and atom and averaged over about 0.1 eV, is highest (0.89) at −0.40 eV. It stays above half of that from −0.62 to −0.12 eV. Unaveraged, it is under 0.002, as in a gap or a very light band, from about +0.44 to +1.09 eV.", "The remaining notes are on the crystal's structure and ground state.", "The ground state's Fermi level lies about 0.4 eV below a gap of about 0.7 eV, with 1 hole between them for every 12 atoms."]}, "run_times": {"this_property": ["Our DFT code, r²SCAN single point with density of states (12 atoms, 245 k-points, 1,352-point k-mesh for the density of states): 53 s on 16 vCPUs (AMD EPYC)."]}}